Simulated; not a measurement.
{"formula": "RhPt2", "space_group": "P-3m1", "property": "optical response and colour of a metal", "method": {"name": "r²SCAN", "program": "dft", "known_error": "In our tests on 21 metals, its reflectance near 633 nm missed the measured one by 4 percentage points in the median, but by 19 to 28 in copper, TiN and AuAl₂, and in an earlier test by 38 in VN."}, "notes": ["The spectrum is that of independent particles, without local fields or spin–orbit coupling. The free electrons' damping isn't calculated, but taken as 0.1 eV. The transitions between bands are smeared by 0.1 eV, and their lifetimes, which would smooth peaks and dips, are left out.", "A reflectance is a flat surface's at normal incidence, and the colour is that of its mirror reflection in daylight. They and ε are means over polarisations. The film is free-standing and has that mean ε, and the sunlight is AM1.5G. The sphere is far smaller than the wavelength, and a value for a range is a mean over photon energy.", "These are the figures of the magnetic order that is given, and can change much with that order. The plasma energy and colour can be far off if the moments are false.", "The lowest plasmon is taken as the first energy at which ε₁ rises through zero with an ε₂ under 2, or under 5 if that zero is sharp.", "The remaining notes are on the crystal's structure and ground state.", "The magnetic orders were compared without spin–orbit coupling, which is strong on Rh, and can change which is lowest.", "r²SCAN can give a metal moments that are too large, or that the real one lacks, and can choose the wrong order."], "caution": "The crystal's structure or ground state is in some doubt; see the notes after the results.", "values": {"unscreened_plasma_energy_of_free_electrons_eV": 6.74, "least_unscreened_plasma_energy_over_polarisations_eV": 5.34, "polarisation_of_plasmon_and_onset": "across c", "lowest_plasmon_eV": null, "interband_onset_eV": null, "reflectance_percent": {"450 nm": 72, "550 nm": 76, "633 nm": 79, "650 nm": 80}, "permittivity_at_633_nm": {"ε1": -26, "ε2": 23}, "interband_ε2": {"0.5 eV": 210, "0.75 eV": 124, "1 eV": 73, "1.25 eV": 44, "1.5 eV": 35, "2 eV": 22, "3 eV": 13, "5 eV": 4.4}, "plasmonic_quality_−ε1/ε2_at_633_nm": 1.1, "colour_CIELAB": {"L*": 90, "a*": 1, "b*": 3, "C*": 3}, "sunlight_absorbed_by_an_opaque_piece_percent": 19, "daylight_through_a_10_nm_film_percent": 16, "width_of_hyperbolic_range_eV": 0.0, "absorption_of_a_small_sphere_in_water_um2_per_um3": {"400 to 700 nm": 9.7, "700 to 1350 nm": 1.6}, "mean_interband_ε2_from_800_to_2500_nm": 86}, "structure": {"cell": {"a": 2.765, "c": 6.754}, "sites": [["Rh", "1a", 0, 0, 0], ["Pt", "2d", "1/3", "2/3", 0.327]], "relaxed_in": "r²SCAN", "starting_structure": "a calculated one from the Alexandria database"}, "ground_state": {"method": "r²SCAN", "program": "dft", "energy_above_hull_meV_per_atom": 17, "magnetic_order": "antiferromagnetic"}, "notes_on_the_results": {"notes": ["The free electrons' plasma energy is 6.74 eV (7.3 across c and 5.3 along c). The plasmon is given for light polarised across c, where the crystal conducts best. That polarisation's ε₁ first rises through zero at 6.79 eV, but with an ε₂ of 3.3 that is too damped to count as a plasmon. With such a loss a zero counts only if its width is under a fifth of its energy, and this one's width is 4.44 eV. That polarisation has no plasmon up to 24 eV.", "For light polarised across c, the ε₂ of the transitions between bands is already over 1 at 0.3 eV, the lowest energy that is looked at, so no onset is given.", "The absorption of a small sphere of it in water has no strong, clear peak between 0.5 and 5 eV, but rises to 118 μm² per μm³ by 5 eV. The sphere's plasmon needs ε₁ near −3.5 and a small ε₂.", "From 6.79 eV to 7.49 eV, ε₁ is negative for one polarisation and positive for another. But to count as hyperbolic it has to be larger in size than ε₂ in both, and no such range is 0.05 eV wide. Within that stretch it comes nearest at 7.08 eV, where ε is 0.22 + 3.6i across c and −0.27 + 3.3i along c.", "The remaining notes are on the crystal's structure and ground state.", "The crystal lies 17 meV per atom above another structure of this formula, one from Alexandria in space group Immm."]}, "run_times": {"this_property": ["r²SCAN single point with independent-particle optics (6 atoms, 2,304 k-points, 116 bands, k·p interpolation between the k-points, spin-polarised): 2.0 min on 16 vCPUs (Intel Xeon)."]}}